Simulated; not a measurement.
{"formula": "Rb3SrCr2Cl9", "space_group": "P-3m1", "property": "relaxed structure and formation energy", "method": {"name": "r²SCAN+U+rVV10 (U = 1 eV on Cr)", "program": "dft", "known_error": "On oxides and halides with a U in our tests, it missed measured formation enthalpies by 0.03 eV per atom and volumes by 2% on average. Its competing phases and elements may have used any of our builds. Put on one zero, their energies agreed within 0.13 meV per atom in nine of ten, but about one magnetic run in fifty ended in another state."}, "notes": ["A learned potential took the relaxation's first steps, and DFT finished it. No distortion of lower symmetry was looked for, except any that an order of spins or orbitals brings, so the crystal may be unstable against one.", "The hull is built from a list of measured and predicted phases of these elements, in the same method. Most of those were relaxed by a learned potential and then loosely by DFT, which in a few left the potential's cell as it was.", "The energies of the metals with a U, and of O₂, F₂ and Cl₂, each have a shift that is fitted to measured formation enthalpies.", "A label such as Rb1 counts that element's sites, in the structure's order.", "The formation energy is relative to bcc Rb, fcc Sr (ferromagnetic in r²SCAN+rVV10, unlike the real metal; the moments lower that metal by about 8 meV per Sr atom), Cr's fitted energy and Cl₂'s fitted energy.", "Our list of phases has no other structure of this formula, so none was compared.", "r²SCAN+U+rVV10 can choose the wrong magnetic order, or give one to a crystal that really has none."], "caution": "Some of these results are doubtful; see the notes after them.", "values": {"formation_energy_eV_per_atom": -1.994, "energy_above_hull_meV_per_atom": 54, "band_gap_eV": 0.0, "states_at_fermi_level_per_eV_per_atom": 0.06, "unenhanced_sommerfeld_coefficient_mJ_per_K2_per_mol_of_atoms": 0.15, "density_g_per_cm3": 3.09, "volume_Å3_per_atom": 27.44, "magnetic_order": "ferromagnetic", "kind_of_order_is_decided_in_this_method": false, "net_moment_μB_per_formula_unit": 8.0, "dimensions_of_bonding": 3, "is_polar": false, "nearest_neighbours_Å": {"Cr–Cl": 2.47, "Sr–Cl": 2.78, "Rb–Cl": 3.53}, "neighbours": {"Rb1": "12 Cl (6 at 3.58 and 6 at 3.62 Å) [RbCl₁₂ cuboctahedron]", "Rb2": "12 Cl (3 at 3.53, 6 at 3.62 and 3 at 3.93 Å) [RbCl₁₂ cuboctahedron]", "Sr": "6 Cl at 2.78 Å [SrCl₆ octahedron, angles 86 to 94°]", "Cr": "6 Cl (3 at 2.47 and 3 at 2.50 Å) [CrCl₆ octahedron]", "Cl1": "2 Cr at 2.50 Å (180° apart) and 4 Rb (2 at 3.53 and 2 at 3.62 Å)", "Cl2": "1 Cr at 2.47 Å, 1 Sr at 2.78 Å and 4 Rb (1 at 3.58, 2 at 3.62 and 1 at 3.93 Å)"}, "lowest_mixture_of_other_formulas": [{"formula": "RbCrCl3", "space_group": "C2/c", "share_of_atoms": 0.5, "formation_energy_eV_per_atom": -1.752, "structure_is_from": "the Materials Project"}, {"formula": "RbSr2Cl5", "space_group": "P2_1/c", "share_of_atoms": 0.267, "formation_energy_eV_per_atom": -2.725, "structure_is_from": "the Materials Project"}, {"formula": "Rb2CrCl4", "space_group": "Cmce", "share_of_atoms": 0.233, "formation_energy_eV_per_atom": -1.907, "structure_is_from": "the Materials Project"}], "energy_above_that_mixture_meV_per_atom": 54}, "structure": {"cell": {"a": 7.241, "c": 9.064}, "sites": [["Rb", "1a", 0, 0, 0], ["Rb", "2d", "1/3", "2/3", 0.3141], ["Sr", "1b", 0, 0, 0.5], ["Cr", "2d", "1/3", "2/3", 0.8494], ["Cl", "3e", 0.5, 0, 0], ["Cl", "6i", 0.175, 0.825, 0.6882]], "relaxed_in": "r²SCAN+U+rVV10 (U = 1 eV on Cr)", "before_relaxation": {"source": "a calculated one from the Alexandria database", "space_group": "P-3m1", "cell": {"a": 7.341, "c": 9.209}, "sites": [["Rb", "1a", 0, 0, 0], ["Rb", "2d", "1/3", "2/3", 0.3074], ["Sr", "1b", 0, 0, 0.5], ["Cr", "2d", "1/3", "2/3", 0.8481], ["Cl", "3e", 0.5, 0, 0], ["Cl", "6i", 0.1754, 0.8246, 0.6892]]}}, "notes_on_the_results": {"notes": ["The states at the Fermi level are averaged over about 0.1 eV. Its bands overlap so little that this average may be what gives it most of them, so they and the Sommerfeld coefficient are only rough.", "Through its 6 Cl, Sr shares corners with 6 Cr. Through its 6 Cl, Cr shares corners with 3 Sr and 3 Cr (Cr–Cl–Cr 180°). That count leaves out Rb.", "The magnetic order is undecided, since the lowest states are too close to rank with confidence.", "The Cr ions lie on a symmetry axis and, by a rough count from the net moment, may have their d level partly filled, and no run started from a Jahn–Teller distortion that alternates from ion to ion. So r²SCAN+U+rVV10 could have missed a gap that needs such a distortion, or an order of the orbitals or charges.", "Occupations of the d shells' natural orbitals, out of 1 for each spin, with U = 1 eV on Cr: Cr, majority 0.99 × 3, 0.64 × 2 and minority 0.12 × 2, 0.04 × 3.", "The electrons with a U may settle in several states, and this is the lowest that a search found in this cell.", "It has no gap, as the valence and conduction bands overlap, by at least 0.05 eV.", "The crystal comes out as a metal with its U, which suits insulators: a U favours moments, and an order of charges or orbitals that would open a gap can be missed."]}, "run_times": {"relaxation_and_ground_state": ["The learned potential PET-OMat, first guess at the structure, which DFT may not use (15 atoms): 9 s on 4 vCPUs (Intel Xeon).", "r²SCAN+U+rVV10 single point, 12 runs (15 atoms, spin-polarised): from 11 s (18 k-points, light settings) to 98 s (36 k-points) on 4 vCPUs (Intel Xeon), summing to 9.6 min.", "r²SCAN+U+rVV10 single point, 14 runs (spin-polarised): from 12 s (15 atoms, 100 k-points, light settings) to 4.6 min (60 atoms, 48 k-points, light settings) on 16 vCPUs, summing to 12 min.", "r²SCAN+U+rVV10 search for the lowest filling of the orbitals, 2 runs (15 atoms, 9 k-points, spin-polarised, light settings): 31 s to 4.3 min each on 4 vCPUs (Intel Xeon).", "r²SCAN+U+rVV10 relaxation, 2 runs (spin-polarised): 37 s (15 atoms, 100 k-points, 5 steps) and 2.9 min (60 atoms, 25 k-points, 9 steps) on 16 vCPUs (Intel Xeon).", "r²SCAN+U+rVV10 single point, 2 runs (spin-polarised, light settings): 22 s (15 atoms, 100 k-points) and 40 s (30 atoms, 50 k-points) on 16 vCPUs.", "r²SCAN+U+rVV10 single point with band energies, 3 runs (15 atoms, 384 k-points, spin-polarised): from 29 s (bands at 74 k-points) to 52 s (bands at 6 k-points) on 16 vCPUs (Intel Xeon), summing to 2.0 min.", "Together these used 5.8 vCPU-hours."]}}